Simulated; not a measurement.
{"formula": "Al2C", "space_group": "P6_3/mmc", "property": "band gap", "method": {"name": "HSE06, without phonons or spin–orbit coupling, but for the values that name the coupling", "program": "dft"}, "notes": ["HSE06's band edges were sought on its k-mesh, at points where the ground state's bands lie at or near their edges, and where its own levels pointed to a narrower gap. So a place that symmetry doesn't fix is usually taken from those bands, and is only rough.", "Coordinates of k are in the reciprocal axes of the conventional cell."], "structure": {"cell": {"a": 3.121, "c": 9.332}, "sites": [["Al", "4f", "1/3", "2/3", 0.1096], ["C", "2a", 0, 0, 0]], "relaxed_in": "r²SCAN", "starting_structure": "a calculated one from the Alexandria database"}, "values": {"band_gap_eV": 0.39, "gap_type": "indirect", "valence_top_at": "near k = (0.11, 0.11, 0)", "conduction_bottom_at": "M", "least_direct_gap_eV": 1.16, "least_direct_gap_at": "M", "band_gap_with_spin_orbit_eV": 0.39}, "ground_state": {"method": "r²SCAN", "program": "dft", "energy_above_hull_meV_per_atom": 101, "band_gap_eV": 0.07, "magnetic_order": "none"}, "notes_on_the_results": {"notes": ["Spin–orbit coupling doesn't change the gap in r²SCAN on this structure, and so is taken not to change HSE06's."], "on_the_method": {"known_error": "In our tests on 27 semiconductors to which it gave under 1 eV, HSE06 missed the measured gap by 0.2 eV on average."}}, "run_times": {"this_property": ["HSE06 single point with band energies (6 atoms, 243 k-points, bands at 4 k-points): 11 s on 16 vCPUs (Intel Xeon).", "r²SCAN+SOC single point with band energies (6 atoms, 484 k-points, with a search for the band edges over many further k-points): 5 s on 16 vCPUs (AMD EPYC).", "Together these used 4.3 vCPU-minutes.", "Of these, the runs added for a study of the band edges with spin–orbit coupling (methods run: r²SCAN+SOC) used 80 vCPU-seconds.", "A calculation may also rest on runs that weren't added for it."]}}